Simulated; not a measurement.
{"step": "Ru(PF2)(PF3)2* → Ru(PF2)(PF3)* + PF3*", "face": "Ru(0001)", "about": "Part of a network of reactions for the thermal atomic layer deposition of Ru on itself. The slab was cut from the crystal at rev-vdW-DF2's lattice (a = 2.711, c = 4.276 Å), and is 6.4 Å thick, with its lowest 50% of atoms held. In rev-vdW-DF2's tests of this slab with Cl, CO and an adatom, a finer k-mesh than the energies' moved an energy of adsorption by up to 0.01 eV (0.5%), a wider cell (where the site was the same) by 0.01 eV (0.6%), and more held layers by 0.07 eV (3.3%), where the percentages are of those energies' mean size.", "method": "Plane-wave PAW DFT in our DFT code. rev-vdW-DF2 made the structures and vibrations, from starts that learned potentials proposed, and r²SCAN+rVV10, optB88-vdW and RPBE are single points on those structures. optB88-vdW is close kin to rev-vdW-DF2, so their agreement shows little, and RPBE has no dispersion, so it binds large fragments too weakly. A star marks what is adsorbed. Each fragment is alone in its cell on a clean face, where a film that grows is crowded and rough. Energies are electronic, with no zero-point energy unless they say so. The slab is Ru100, with its lowest 50 atoms held, in a cell of 1.59 nm² by 25 Å, with a dipole correction. Its k-mesh is 2×2 shifted for structures and 3×3 shifted for energies, which are extrapolated from a Gaussian smearing of 0.2 eV. Each energy had a search for lower electronic states. rev-vdW-DF2's also tested for a magnet, and the other methods have spin only where it found one. Wavenumbers are with the slab held still, so by the reduced mass the stretch of a bond to one of its atoms is too low, by up to about half where that atom is much the lighter. Reactants and products are each at their lowest found, and apart, from runs that aren't among those timed here. Atoms count as bonded within 1.22 times the sum of their covalent radii plus 0.1 Å, and hollows of different stacking aren't told apart.", "search": "The learned potential PET-MAD began 18 scans and 40 guesses with the bonds half made, and refined the lowest, which it also tried at 24 other places. Another learned potential climbed from 32 copies of the lowest tops. DFT tried 2 of the lowest paths, and a lower one may exist. Moves between sites and conformers are taken to be faster than the step. One calculator jumped between all these structures, which is the likely cause of any warning on its trajectory's energy.", "known_errors": ["Against 15 barriers of small molecules on Ru, Rh, Ir and NiAl, derived from measurements (three are those of functionals that match molecular beams, one of them RPBE), the mean absolute error was 0.41 eV (46% of the mean size) in rev-vdW-DF2, 0.50 (55%) in r²SCAN+rVV10, 0.35 (39%) in optB88-vdW and 0.16 (18%) in RPBE. On average rev-vdW-DF2 put the 7 from the gas 0.56 eV (77%) too low, the 5 splittings on the surface 0.29 eV (31%) too low and the 3 recombinations 0.28 eV (22%) too high. In rev-vdW-DF2, 29 differences between them of over 0.2 eV (0.87 on average) were 58% off, and 86% had the right sign. So rev-vdW-DF2 missed our pass mark (0.2 eV and 25%, with differences under 50% off and 85% right in sign). RPBE met it. Trends between faces are barely tested. No measured case had a halogen, a precursor or a large ligand, or was on Mo or a silicide.", "In all 26 whole reactions that were checked against tabulated enthalpies (of metal halides, carbonyls and RuO₄), all four methods put the way from the gaseous precursor to the film too far uphill, by a mean 1.6 to 1.9 eV a molecule (47% to 57% of the mean size). Their spread doesn't show this error, and how it's shared among the steps is unknown.", "A random 162 steps were searched again on PET-MAD alone, about three times as hard and from another seed. In rev-vdW-DF2 its top was over 0.1 eV lower (about 14% of a typical barrier) in 24, and that much higher in 11. Only 10 of the lower ones were converged saddles that lead to the products, and those were at most 0.5 eV lower.", "As a test of the program alone, VASP made r²SCAN+rVV10 single points on the same structures for 1099 steps of smaller fragments without spin. Its barriers differed from our DFT code's by a mean 0.004 eV (0.6% of their mean size), and by at most 0.03."], "outcome": "The top is a saddle that was converged on DFT's forces, with a negative curvature along its mode. DFT relaxations from its two sides gave the structures before and after it. Those could stop at 0.05 eV/Å, so either may be a shelf and no true minimum. The Ru–F distance is already 2.70 Å in the minimum before this saddle, which is past what counts as a bond. ", "top_above_the_reactants_eV": {"r²SCAN+rVV10": 0.31, "optB88-vdW": 0.39, "RPBE": 0.53}, "reaction_energy_eV": {"rev-vdW-DF2": -0.26, "r²SCAN+rVV10": -0.5, "optB88-vdW": -0.22, "RPBE": -0.06, "range": "0.44 eV, 169% of their mean size (0.28 eV without RPBE)", "signs": "agree"}, "rates": {"about": "By transition-state theory, at kT/h over the highest in free energy of the top and the two sides, with no tunnelling, diffusion or count of equivalent paths. Where two fragments meet, a constant is per site, and is to be multiplied by both coverages. The adsorbate's atoms vibrate harmonically on a rigid slab, with imaginary modes and those under 50 cm⁻¹ raised to that, which understates the entropy of what is loosely bound.", "°C": [200, 300, 400], "forward": {"rev-vdW-DF2_zero_point_change_to_the_top_eV": -0.02, "rev-vdW-DF2_prefactor_over_the_top_at_300_°C_per_s": "3.7e+12", "log10_rate_constant_per_s": {"rev-vdW-DF2": [8.9, 9.5, 10.0], "r²SCAN+rVV10": [9.5, 10.0, 10.4], "optB88-vdW": [8.6, 9.3, 9.8], "RPBE": [7.1, 8.1, 8.8], "range": [2.4, 1.9, 1.6], "range_without_RPBE": [0.9, 0.7, 0.6]}}, "backward": {"rev-vdW-DF2_zero_point_change_to_the_top_eV": -0.01, "rev-vdW-DF2_prefactor_over_the_top_at_300_°C_per_s": "6.0e+12", "log10_rate_constant_per_s": {"rev-vdW-DF2": [6.1, 7.3, 8.1], "r²SCAN+rVV10": [4.2, 5.8, 6.8], "optB88-vdW": [6.4, 7.5, 8.3], "RPBE": [6.7, 7.7, 8.5], "range": [2.5, 1.9, 1.7], "range_without_RPBE": [2.2, 1.7, 1.5]}}}, "in_rev-vdW-DF2": {"apart": {"Ru(PF2)(PF3)2*": "Ru to 3 Ru; P to 3 Ru", "Ru(PF2)(PF3)*": "Ru to 4 Ru; P to 1 Ru (×2)", "PF3*": "P to 1 Ru"}, "along_the_path": {"before": {"eV_against_the_top_on_the_structures_mesh": -0.21, "parting_Ru1–F5_Å": 2.7, "bonded": "Ru to 3 Ru; P to 1 Ru; P to 3 Ru"}, "top": {"eV_against_the_top_on_the_structures_mesh": 0.0, "parting_Ru1–F5_Å": 2.85, "bonded": "Ru to 4 Ru; P to 1 Ru; P to 3 Ru"}, "after": {"eV_against_the_top_on_the_structures_mesh": -0.11, "parting_Ru1–F5_Å": 3.16, "bonded": "Ru to 4 Ru; P to 1 Ru (×2)"}}, "at_the_top": {"bonds_to_the_slab_Å": {"Ru1–Ru(s)": [2.38, 2.53, 2.98, 3.05], "P3–Ru(s)": [2.2], "P11–Ru(s)": [2.38, 2.65, 2.89]}, "own_bonds_Å": {"F2–P3": 1.58, "P3–F4": 1.58, "P3–F5": 1.6, "Ru1–P7": 2.21, "F6–P7": 1.58, "P7–F8": 1.58, "P7–F9": 1.58, "Ru1–P11": 2.23, "F10–P11": 1.61, "P11–F12": 1.63}, "bader_charge_e": -0.27, "bader_charges_e": {"Ru1": 0.03, "F2": -0.8, "P3": 2.32, "F4": -0.8, "F5": -0.81, "F6": -0.8, "P7": 2.36, "F8": -0.8, "F9": -0.79, "F10": -0.79, "P11": 1.4, "F12": -0.79}, "work_function_eV": {"clean": 5.29, "with_it": 5.59}, "d_band_centre_of_the_bonded_atoms_when_clean_eV": -1.46, "largest_move_of_a_slab_atom_Å": 0.15, "wavenumbers_cm-1": "84i 25 28 33 35 47 55 60 88 97 129 138 159 182 186 190 193 203 244 261 324 345 346 348 349 407 481 488 694 733 747 794 805 813 825 831", "structure_Å": "Ru1 0.00 0.00 1.95; F2 1.92 4.00 3.13; P3 0.58 3.77 2.32; F4 -0.28 4.89 3.03; F5 0.03 2.56 3.22; F6 0.28 -2.71 3.76; P7 -0.57 -1.39 3.58; F8 -2.00 -2.07 3.57; F9 -0.58 -0.90 5.08; F10 2.89 1.08 3.17; P11 2.22 0.05 2.13; F12 2.94 -1.23 2.83; Ru(s) -2.11 -1.09 0.04; Ru(s) -0.81 1.37 -0.01; Ru(s) 0.70 -1.22 0.03; Ru(s) 1.97 1.23 0.07; Ru(s) 0.62 3.62 0.13; Ru(s) 3.37 -1.12 0.04"}}, "notes": ["Whatever has over nine atoms other than H is in a wider cell than the rest. Each energy is taken against its own cell's clean slab."], "run_times": ["a search for a fragment's poses with the learned potential PET-MAD (112 atoms): 1,137 s on 16 vCPUs (AMD EPYC).", "a search for a step's saddles with the learned potential PET-MAD (112 atoms): 2,482 s on 16 vCPUs (AMD EPYC).", "rev-vdW-DF2 search for a saddle and its ends in our DFT code, with the learned potential PET-MAD choosing the steps, 5 runs (112 atoms): 524 to 5,282 s each on 16 vCPUs (AMD EPYC).", "rev-vdW-DF2 relaxation of a slab in our DFT code (100 atoms): 82 s on 16 vCPUs (AMD EPYC).", "rev-vdW-DF2 single point on a slab in our DFT code, with a search for lower electronic states, 3 runs (100 to 112 atoms): 47 to 779 s each on 16 vCPUs (AMD EPYC).", "r²SCAN+rVV10 single point on a slab in our DFT code, with a search for lower electronic states, 2 runs (100 to 112 atoms): 266 to 322 s each on 16 vCPUs (AMD EPYC).", "optB88-vdW single point on a slab in our DFT code, with a search for lower electronic states, 2 runs (100 to 112 atoms): 78 to 245 s each on 16 vCPUs (AMD EPYC, Intel Xeon).", "RPBE single point on a slab in our DFT code, with a search for lower electronic states, 2 runs (100 to 112 atoms): 54 to 124 s each on 16 vCPUs (AMD EPYC, Intel Xeon).", "searches for saddles and their ends with a learned potential, and not DFT (112 atoms): 28 s on one shared H100.", "rev-vdW-DF2 force constants of an adsorbate by finite differences in our DFT code, 2 runs (112 atoms): 1,020 to 1,022 s each on 16 vCPUs (AMD EPYC)."]}